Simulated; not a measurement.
{"formula": "CsLiBaP2O7", "space_group": "P2_1/c", "property": "electric field gradients and quadrupole couplings", "method": {"name": "r²SCAN", "program": "dft", "known_error": "In our tests on 74 crystals, 83 quadrupole couplings of various elements lay typically 10% from the measured ones, and within 25% four times in five, though small ones can be far off."}, "notes": ["The gradients are for atoms at rest. Vzz is the tensor's principal value of largest size. A coupling is the size of eQVzz/h, for the isotope's tabulated quadrupole moment Q (Stone, IAEA, INDC(NDS)-0833, 2021). A site's number counts its element's sites in the structure's order.", "The remaining notes are on the crystal's structure and ground state.", "The gap in r²SCAN is typically 20 to 30% too narrow, by our tests."], "values": {"sites": {"Cs": {"Vzz_1e21_V_per_m2": 4.33, "asymmetry": 0.37, "isotope": "133Cs", "quadrupole_coupling_size_MHz": 0.359, "highest_NQR_line_MHz": 0.076}, "Li": {"Vzz_1e21_V_per_m2": 0.065, "asymmetry": 0.75, "Vzz_axis": "at 70° to its shortest bond (to O)", "isotope": "7Li", "quadrupole_coupling_size_MHz": 0.063, "highest_NQR_line_MHz": 0.034}, "Ba": {"Vzz_1e21_V_per_m2": 9.05, "asymmetry": 0.41, "isotope": "137Ba", "quadrupole_coupling_size_MHz": 51.6, "highest_NQR_line_MHz": 26.5}, "P1": {"Vzz_1e21_V_per_m2": 6.78, "asymmetry": 0.18}, "P2": {"Vzz_1e21_V_per_m2": 5.5, "asymmetry": 0.16}, "O1": {"Vzz_1e21_V_per_m2": 7.8, "asymmetry": 0.13, "isotope": "17O", "quadrupole_coupling_size_MHz": 4.83, "highest_NQR_line_MHz": 1.44}, "O2": {"Vzz_1e21_V_per_m2": 7.74, "asymmetry": 0.22, "isotope": "17O", "quadrupole_coupling_size_MHz": 4.79, "highest_NQR_line_MHz": 1.42}, "O3": {"Vzz_1e21_V_per_m2": 7.78, "asymmetry": 0.21, "isotope": "17O", "quadrupole_coupling_size_MHz": 4.82, "highest_NQR_line_MHz": 1.43}, "O4": {"Vzz_1e21_V_per_m2": 7.89, "asymmetry": 0.23, "isotope": "17O", "quadrupole_coupling_size_MHz": 4.89, "highest_NQR_line_MHz": 1.45}, "O5": {"Vzz_1e21_V_per_m2": 12.0, "asymmetry": 0.56, "isotope": "17O", "quadrupole_coupling_size_MHz": 7.43, "highest_NQR_line_MHz": 2.11}, "O6": {"Vzz_1e21_V_per_m2": 7.8, "asymmetry": 0.21, "isotope": "17O", "quadrupole_coupling_size_MHz": 4.83, "highest_NQR_line_MHz": 1.44}, "O7": {"Vzz_1e21_V_per_m2": 7.79, "asymmetry": 0.14, "isotope": "17O", "quadrupole_coupling_size_MHz": 4.82, "highest_NQR_line_MHz": 1.44}}}, "structure": {"cell": {"a": 7.106, "b": 10.838, "c": 10.732, "beta": 105.66}, "sites": [["Cs", "4e", 0.2467, 0.1727, 0.0042], ["Li", "4e", 0.3362, 0.7413, 0.6414], ["Ba", "4e", 0.195, 0.5577, 0.8781], ["P", "4e", 0.1632, 0.6351, 0.3374], ["P", "4e", 0.3774, 0.0155, 0.6974], ["O", "4e", 0.004, 0.0494, 0.1617], ["O", "4e", 0.1234, 0.7212, 0.221], ["O", "4e", 0.1803, 0.0576, 0.612], ["O", "4e", 0.2428, 0.705, 0.4632], ["O", "4e", 0.346, 0.5451, 0.3287], ["O", "4e", 0.4647, 0.586, 0.1304], ["O", "4e", 0.4804, 0.6204, 0.7565]], "relaxed_in": "r²SCAN", "starting_structure": "a measured one from the Crystallography Open Database"}, "ground_state": {"method": "r²SCAN", "program": "dft", "energy_above_hull_meV_per_atom": 0, "magnetic_order": "none"}, "run_times": {"this_property": ["r²SCAN single point with electric field gradients (48 atoms, 48 k-points): 28 s on 16 vCPUs (AMD EPYC)."]}}